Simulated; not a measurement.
{"formula": "Sc2RhZn", "space_group": "Fm-3m", "property": "optical response and colour of a metal", "method": {"name": "r²SCAN", "program": "dft", "known_error": "In our tests on 21 metals, its reflectance near 633 nm missed the measured one by 4 percentage points in the median, but by 19 to 28 in copper, TiN and AuAl₂, and in an earlier test by 38 in VN."}, "notes": ["The spectrum is that of independent particles, without local fields or spin–orbit coupling. The free electrons' damping isn't calculated, but taken as 0.1 eV. The transitions between bands are smeared by 0.1 eV, and their lifetimes, which would smooth peaks and dips, are left out.", "A reflectance is a flat surface's at normal incidence, and the colour is that of its mirror reflection in daylight. They and ε are means over polarisations. The film is free-standing and has that mean ε, and the sunlight is AM1.5G. The sphere is far smaller than the wavelength, and a value for a range is a mean over photon energy. The dip is the lowest clear local minimum from 390 to 750 nm, and its place is only rough.", "The lowest plasmon is taken as the first energy at which ε₁ rises through zero with an ε₂ under 2, or under 5 if that zero is sharp. The strongest peak of energy loss can lie far higher. Over 8 eV ε₁ often grazes zero, so the plasmon can be many eV wide, and another zero could have counted. Its energy hasn't been tested against measurement."], "values": {"unscreened_plasma_energy_of_free_electrons_eV": 5.38, "lowest_plasmon_eV": 13.41, "interband_onset_eV": null, "reflectance_percent": {"450 nm": 37, "550 nm": 30, "633 nm": 38, "650 nm": 40}, "permittivity_at_633_nm": {"ε1": -0.48, "ε2": 7.2}, "dip_in_reflectance": {"wavelength_nm": 560, "reflectance_percent": 30}, "interband_ε2": {"0.5 eV": 67, "0.75 eV": 42, "1 eV": 22, "1.25 eV": 9.3, "1.5 eV": 5.7, "2 eV": 6.8, "3 eV": 9.4, "5 eV": 12}, "plasmonic_quality_−ε1/ε2_at_633_nm": 0.07, "colour_CIELAB": {"L*": 64, "a*": 7, "b*": -5, "C*": 8}, "sunlight_absorbed_by_an_opaque_piece_percent": 42, "daylight_through_a_10_nm_film_percent": 49, "absorption_of_a_small_sphere_in_water_um2_per_um3": {"400 to 700 nm": 19, "700 to 1350 nm": 10}, "mean_interband_ε2_from_800_to_2500_nm": 25}, "structure": {"cell": {"a": 6.535}, "sites": [["Sc", "8c", 0.25, 0.25, 0.25], ["Rh", "4a", 0, 0, 0], ["Zn", "4b", 0.5, 0.5, 0.5]], "relaxed_in": "r²SCAN", "starting_structure": "a calculated one from the Alexandria database"}, "ground_state": {"method": "r²SCAN", "program": "dft", "energy_above_hull_meV_per_atom": 39, "magnetic_order": "none"}, "notes_on_the_results": {"notes": ["The mean ε₁ first rises through zero at 2.00 eV, but with an ε₂ of 7.1 that is too damped to count as a plasmon. The lowest zero that is sharp, or has little loss, is the plasmon at 13.41 eV.", "Up to 8 eV, the mean ε₂ of the transitions between bands has local peaks of 15 at 3.5 eV, 14 at 4.9 eV and 5.4 at 7.1 eV. It is already over 1 at 0.3 eV, the lowest energy that is looked at, so no onset is given. A clear window, in which it stays under 1 just above the plasmon, is looked for only where the plasmon lies under 5 eV.", "Between 0.5 and 5 eV, a small sphere of it in water absorbs with its most prominent peak at 1.69 eV, where its cross-section for each volume is 27 μm² per μm³ and ε is −3.9 + 6.7i. By 5 eV that cross-section has risen further, to 43. The sphere's plasmon needs ε₁ near −3.5 and a small ε₂.", "The remaining notes are on the crystal's structure and ground state.", "Another structure of this formula, one built by analogy with a form of Sc₂RhCu, in space group Pmma, lies 30 meV per atom below the crystal."]}, "run_times": {"this_property": ["r²SCAN single point with independent-particle optics (4 atoms, 1,024 k-points, 64 bands, k·p interpolation between the k-points): 30 s on 4 vCPUs (Intel Xeon)."]}}